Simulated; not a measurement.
{"formula": "C2H4AgN5O5", "space_group": "Cc", "property": "Seebeck coefficient against doping and temperature", "of": {"carriers": "electrons"}, "method": {"name": "Boltzmann equation at a constant relaxation time, on r²SCAN's bands with spin–orbit coupling and without rVV10", "program": "The DFT code and BoltzTraP2 26.3.1", "known_error": "In our only tests with gaps over 1 eV in r²SCAN, on three oxides and TiCoSb, whose gaps reach 2.2 eV, it fell short of all 14 measured coefficients, typically by a third."}, "notes": ["BoltzTraP2 interpolated the bands from 78 k-points that symmetry leaves distinct, and misses further points near the edges by about 1 meV.", "Each mass is that of one parabolic band with as many electrons and the same conductivity or Seebeck coefficient.", "The values without an axis are for grains of all orientations side by side. In so low a symmetry the axes are the conductivity's principal ones, which are found anew at each doping and temperature.", "While one sign of carrier conducts, the coefficient depends on how the relaxation time changes with energy, and not on its length. The second set of values has scattering in proportion to the density of states, which in doped crystals missed measurements by more, nearly always falling short, and sometimes had the wrong sign.", "Doping only moves the Fermi level in the static crystal's bands, which is crude at 10²¹ per cm³. Phonon drag and polarons are left out, and whether the crystal can be so doped or so heated isn't calculated.", "The remaining notes are on the crystal's structure and ground state.", "r²SCAN+rVV10 puts Cu's and Ag's filled d levels too high, so such a compound's gap is typically 0.6 to 1.1 eV too narrow, and can close."], "caution": "Some of these results are doubtful; see the notes after them.", "structure": {"cell": {"a": 9.92, "b": 12.401, "c": 5.358, "beta": 91.79}, "sites": [["Ag", "4a", -0.0053, 0.0867, -0.0057], ["C", "4a", 0.0799, 0.3245, 0.7015], ["C", "4a", 0.187, 0.3999, 0.3729], ["O", "4a", 0.0647, 0.2827, 0.9048], ["O", "4a", 0.101, 0.106, 0.506], ["O", "4a", 0.2229, 0.0389, 0.0064], ["O", "4a", 0.2763, 0.425, 0.2306], ["O", "4a", 0.3197, 0.1181, 0.5049], ["N", "4a", 0.051, 0.4166, 0.3408], ["N", "4a", 0.203, 0.3495, 0.6004], ["N", "4a", 0.215, 0.0631, 0.5066], ["N", "4a", 0.3277, 0.3315, 0.7167], ["N", "4a", 0.4849, 0.1423, 0.0272], ["H", "4a", 0.0094, 0.4049, 0.1661], ["H", "4a", 0.3234, 0.3582, 0.8969], ["H", "4a", 0.3456, 0.2505, 0.7129], ["H", "4a", 0.3961, 0.1085, 0.0815]], "relaxed_in": "r²SCAN+rVV10", "starting_structure": "a measured one from the Crystallography Open Database"}, "values": {"net_doping_per_cm3": [1e+18, 1e+19, 1e+20, 1e+21], "seebeck_coefficient_microvolt_per_K": {"300 K": [-777, -579, -380, -180], "600 K": [-821, -623, -424, -225], "900 K": [-834, -636, -437, -236]}, "seebeck_coefficient_with_scattering_by_density_of_states_microvolt_per_K": {"300 K": [-827, -628, -432, -248], "600 K": [-884, -685, -487, -286], "900 K": [-876, -677, -478, -274]}, "seebeck_coefficient_by_axis_microvolt_per_K": {"best conducting": {"300 K": [-785, -587, -388, -189], "600 K": [-830, -632, -433, -233], "900 K": [-840, -642, -443, -241]}, "second": {"300 K": [-749, -550, -351, -145], "600 K": [-779, -580, -381, -178], "900 K": [-797, -599, -400, -198]}, "third": {"300 K": [-752, -553, -354, -151], "600 K": [-784, -585, -386, -184], "900 K": [-801, -603, -404, -202]}}, "conductivity_over_relaxation_time_1e18_per_ohm_m_s": {"300 K": [0.0017, 0.017, 0.17, 1.5], "600 K": [0.0012, 0.012, 0.12, 1.2], "900 K": [0.0011, 0.011, 0.11, 1.0]}, "conductivity_over_relaxation_time_by_axis_1e18_per_ohm_m_s": {"best conducting": {"300 K": [0.0039, 0.039, 0.38, 3.5], "600 K": [0.0031, 0.031, 0.31, 2.9], "900 K": [0.0028, 0.028, 0.28, 2.7]}, "second": {"300 K": [0.0007, 0.007, 0.069, 0.58], "600 K": [0.00038, 0.0038, 0.038, 0.34], "900 K": [0.00028, 0.0028, 0.027, 0.25]}, "third": {"300 K": [0.00046, 0.0046, 0.046, 0.38], "600 K": [0.00026, 0.0026, 0.026, 0.23], "900 K": [0.00019, 0.0019, 0.019, 0.18]}}, "fermi_level_above_the_conduction_band_bottom_eV": {"300 K": [-0.19, -0.13, -0.07, -0.01], "600 K": [-0.42, -0.3, -0.18, -0.05], "900 K": [-0.65, -0.47, -0.29, -0.1]}, "conductivity_mass_in_electron_masses": {"300 K": [17, 17, 17, 19], "600 K": [23, 23, 23, 24], "900 K": [26, 26, 26, 27]}, "seebeck_mass_in_electron_masses": {"300 K": [9.0, 9.0, 8.9, 8.0], "600 K": [6.3, 6.3, 6.3, 5.9], "900 K": [4.7, 4.7, 4.6, 4.3]}, "highest_power_factor_over_relaxation_time_1e10_W_per_m_K2_s": {"300 K": 4.9, "600 K": 5.9, "900 K": 5.8}, "doping_at_that_power_factor_per_cm3": {"300 K": 9e+20, "600 K": 1e+21, "900 K": 1e+21}, "seebeck_coefficient_at_that_power_factor_microvolt_per_K": {"300 K": -193, "600 K": -225, "900 K": -236}, "gap_of_these_bands_eV": 3.15}, "ground_state": {"method": "r²SCAN+rVV10", "program": "dft", "energy_above_hull_meV_per_atom": 408, "magnetic_order": "none"}, "notes_on_the_results": {"notes": ["The electrons are so heavy that they may hop rather than move in bands, which the calculation assumes.", "The bands have a gap of 3.15 eV, against a gap of 3.21 eV without spin–orbit coupling.", "Within 0.3 eV of their bottom, the conduction bands have minima at a point near k = (0.44, 0.02, 0.33) (2 valleys) and at the zone-boundary point k = (0, 0, 0.5) (one valley, 0.04 eV higher). Here k is in the reciprocal axes of the conventional cell. Valleys with a barrier of under 15 meV between them count as one.", "The highest power factor is sought among the dopings of 10¹⁷ to 10²¹ per cm³ that give the coefficient the carriers' own sign, and leave the Fermi level within 0.5 eV of the gap. At 600 and 900 K it is still rising at one of those limits.", "The remaining notes are on the crystal's structure and ground state.", "Its volume ends 6% smaller than in the measured structure from which it began. The calculation leaves out thermal and zero-point expansion."]}, "run_times": {"this_property": ["r²SCAN single point (34 atoms, 30 k-points): 20 s on 4 vCPUs (AMD EPYC).", "r²SCAN single point (34 atoms, 120 k-points): 15 s on 16 vCPUs (AMD EPYC).", "r²SCAN single point with band energies, 3 runs (34 atoms, 30 k-points): from 17 s (bands at 54 k-points) to 22 s (bands at 17 k-points) on 16 vCPUs, summing to 59 s.", "r²SCAN+SOC single point with band energies, 2 runs (34 atoms, 30 k-points): 51 s (bands at 39 k-points) and 1.7 min (bands at 79 k-points) on 16 vCPUs (Intel Xeon).", "BoltzTraP2, band interpolation and Boltzmann transport (34 atoms, 26 bands, 78 irreducible k-points): 7 s on 4 vCPUs (AMD EPYC).", "BoltzTraP2, band interpolation and search for valleys (34 atoms, 26 bands, 78 irreducible k-points): 3 s on 4 vCPUs (AMD EPYC).", "Together these used 63 vCPU-minutes."]}}